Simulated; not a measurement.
{"formula": "La4Fe3IrSi4", "space_group": "P-4m2", "property": "altermagnetism and spin splitting", "method": {"name": "r²SCAN", "program": "dft", "known_error": "Its classing of a given order agreed with a second analysis for all 137 antiferromagnets in our tests, so it is as sure as the calculated order and structure."}, "notes": ["The values leave out spin–orbit coupling.", "The remaining notes are on the crystal's structure and ground state.", "r²SCAN puts the magnetic metals Cr, Fe and Co too low in energy beside many of their compounds, so one that has been made can seem unstable, most of all where that element is among its competing phases.", "r²SCAN can give a metal moments that are too large, or that the real one lacks, and can choose the wrong order."], "caution": "The crystal's structure or ground state is in some doubt; see the notes after the results.", "structure": {"cell": {"a": 4.135, "c": 14.541}, "sites": [["La", "2g", 0, 0.5, 0.1571], ["La", "2g", 0, 0.5, 0.6578], ["Fe", "1a", 0, 0, 0], ["Fe", "1b", 0.5, 0.5, 0], ["Fe", "1c", 0.5, 0.5, 0.5], ["Ir", "1d", 0, 0, 0.5], ["Si", "2g", 0, 0.5, 0.417], ["Si", "2g", 0, 0.5, 0.9146]], "relaxed_in": "r²SCAN", "starting_structure": "a calculated one, made by putting other elements into a structure from the Materials Project or the Crystallography Open Database and relaxing it with the learned potential PET-OMat"}, "values": {"is_altermagnet": false, "largest_spin_moment_within_a_sphere_μB": 2.38}, "ground_state": {"method": "r²SCAN", "program": "dft", "energy_above_hull_meV_per_atom": 76, "magnetic_order": "antiferromagnetic"}, "notes_on_the_results": {"notes": ["In the calculated order, spins are opposed in half of the Fe1–Fe2 pairs at 2.92 Å and in all of the Fe1–Fe1 pairs at 4.14 Å. An element's sites are numbered as they come in the structure. The real crystal's pattern can be another.", "It isn't an altermagnet, since a translation takes one spin's atoms to the other's, which makes the two spins' bands the same at every k-point. None of the orders that were searched is one.", "The remaining notes are on the crystal's structure and ground state.", "In its magnetic order, a distortion strains the crystal by up to 0.5%, which is averaged out in the structure that is given."]}}